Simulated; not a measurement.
{"series": "the reactions of one O vacancy (at O74, a vacancy of O) in a stack of amorphous Al₂O₃ on amorphous In₃GaZn₂O₈, by the reagent", "what_changes": "the reagent", "about": "These values are gathered from the members' own records, and the series may have further members that aren't given here. A pair of members is compared in the methods that have both. The methods disagree on it if two put it in opposite orders, each by more than any stated margin, and it's otherwise too close to tell if one is within that margin. Signs are counted likewise. A percentage is null where the mean size is within the margin. Agreement between methods doesn't show that they're right.", "quantities": [{"quantity": "the barrier from the start, in eV", "methods_and_checks": [{"for": ["H that leaves"], "about": "Plane-wave PAW DFT, with waves that fade out about a cutoff of 510 eV and end at 561, the one k-point (¼, ¼, ¼) and 0.01 eV of Gaussian smearing. A learned potential proposed each route, and r²SCAN and HSE06 each relaxed its ends and its elastic band, unless a member's note says otherwise. The other hybrids are single points on HSE06's path, and the other functionals on r²SCAN's. Each member has its own lowest route, so the partner atoms can differ, as well as what the series changes. A route has a start and an end. Each is this route's own local minimum, with the reactants or the products side by side, and their lowest form can lie well under it. Against 10 measured activation energies of H₂'s reaction with dangling bonds and of the H's loss, with zero-point terms, HSE06 was 0.35 eV off on average (16% of their size). That missed our marks, but beat predicting no change between like cases. The others' mean misses were: HISS 0.36 eV (17%), r²SCAN 0.39 eV (18%). At the Si and Ge of a channel, its barriers counted from H₂ in the gas were on average 0.33 eV too low (21%), and its energies to free an H atom 0.48 eV too high (18%). Some of the measured barriers count from H₂ dissolved in the oxide, which could move that first error by 0.1 eV (6%) either way. Those are all in Si, SiGe, SiC or SiO₂, and no other material's, passivant's or step's energy was checked."}, {"for": ["H₂"], "about": "Plane-wave PAW DFT, with waves that fade out about a cutoff of 510 eV and end at 561, the one k-point (¼, ¼, ¼) and 0.01 eV of Gaussian smearing. A learned potential proposed each route, and r²SCAN and HSE06 each relaxed its ends and its elastic band, unless a member's note says otherwise. The other hybrids are single points on HSE06's path, and the other functionals on r²SCAN's. Each member has its own lowest route, so the partner atoms can differ, as well as what the series changes. A route has a start and an end. Each is this route's own local minimum, with the reactants or the products side by side, and their lowest form can lie well under it. A site alone was relaxed once from the clean stack's structure, with no search for lower forms. Against 10 measured activation energies of H₂'s reaction with dangling bonds and of the H's loss, with zero-point terms, HSE06 was 0.35 eV off on average (16% of their size). That missed our marks, but beat predicting no change between like cases. The others' mean misses were: HISS 0.36 eV (17%), r²SCAN 0.39 eV (18%). At the Si and Ge of a channel, its barriers counted from H₂ in the gas were on average 0.33 eV too low (21%), and its energies to free an H atom 0.48 eV too high (18%). Some of the measured barriers count from H₂ dissolved in the oxide, which could move that first error by 0.1 eV (6%) either way. Those are all in Si, SiGe, SiC or SiO₂, and no other material's, passivant's or step's energy was checked."}], "members": [{"member": "H that leaves", "note": "The step is H in the O vacancy → the vacancy + H on a nearby anion, in a cell of charge +1. In HSE06 and r²SCAN the program warned that an end may lie above its minimum, which would make the barrier from it too low. In HSE06 the path passes a well of at least 0.34 eV, so it is more than one step, and only one of its tops was climbed. In r²SCAN an atom over 5 Å away moves by over 0.4 Å between the ends, so the energies may include a change in the stack itself. In r²SCAN the path passes a well of at least 0.36 eV, so it is more than one step, and only one of its tops was climbed. In r²SCAN the path dips at least 0.06 eV under its end on that side of the top, so the barrier from that dip is higher. In r²SCAN another route's end, with the products placed otherwise, lies 0.35 eV under this one's, so the barrier from there is that much higher. The two paths differ in whether Al170–O222 changes, so some of the functionals' spread may come from that.", "HSE06": 1.37, "HISS": 1.59, "r²SCAN": 1.29}, {"member": "H₂", "note": "The step is the O vacancy + H₂ → 2 H on its cations. In r²SCAN another route's start, with the reactants placed otherwise, lies 0.25 eV under this one's, so the barrier from there is that much higher. The two paths differ in whether In10–O132, In6–O132, In10–H271 and In3–H271 change, so some of the functionals' spread may come from that.", "HSE06": 0.16, "HISS": 0.18, "r²SCAN": 0.15, "r²SCAN+rVV10": 0.15, "RPBE": 0.22}], "agreement": {"margin": 0.05, "all methods": {"on_each_member's_sign": {"agree": 2, "disagree": 0}, "on_each_pair's_order": {"agree": 1, "disagree": 0}}, "HISS against HSE06": {"on_each_member's_sign": {"agree": 2, "disagree": 0}, "on_each_pair's_order": {"agree": 1, "disagree": 0}, "mean_difference": 0.12, "mean_absolute_difference_as_percent_of_the_mean_size": 15.7, "mean_absolute_difference_in_changes_between_members_as_percent_of_their_mean_size": 16.5}, "r²SCAN against HSE06": {"on_each_member's_sign": {"agree": 2, "disagree": 0}, "on_each_pair's_order": {"agree": 1, "disagree": 0}, "mean_difference": -0.045, "mean_absolute_difference_as_percent_of_the_mean_size": 5.9, "mean_absolute_difference_in_changes_between_members_as_percent_of_their_mean_size": 5.8}}}, {"quantity": "the reverse barrier, in eV", "methods_and_checks": [{"for": ["H that leaves"], "about": "Plane-wave PAW DFT, with waves that fade out about a cutoff of 510 eV and end at 561, the one k-point (¼, ¼, ¼) and 0.01 eV of Gaussian smearing. A learned potential proposed each route, and r²SCAN and HSE06 each relaxed its ends and its elastic band, unless a member's note says otherwise. The other hybrids are single points on HSE06's path, and the other functionals on r²SCAN's. Each member has its own lowest route, so the partner atoms can differ, as well as what the series changes. A route has a start and an end. Each is this route's own local minimum, with the reactants or the products side by side, and their lowest form can lie well under it. Against 10 measured activation energies of H₂'s reaction with dangling bonds and of the H's loss, with zero-point terms, HSE06 was 0.35 eV off on average (16% of their size). That missed our marks, but beat predicting no change between like cases. The others' mean misses were: HISS 0.36 eV (17%), r²SCAN 0.39 eV (18%). At the Si and Ge of a channel, its barriers counted from H₂ in the gas were on average 0.33 eV too low (21%), and its energies to free an H atom 0.48 eV too high (18%). Some of the measured barriers count from H₂ dissolved in the oxide, which could move that first error by 0.1 eV (6%) either way. Those are all in Si, SiGe, SiC or SiO₂, and no other material's, passivant's or step's energy was checked."}, {"for": ["H₂"], "about": "Plane-wave PAW DFT, with waves that fade out about a cutoff of 510 eV and end at 561, the one k-point (¼, ¼, ¼) and 0.01 eV of Gaussian smearing. A learned potential proposed each route, and r²SCAN and HSE06 each relaxed its ends and its elastic band, unless a member's note says otherwise. The other hybrids are single points on HSE06's path, and the other functionals on r²SCAN's. Each member has its own lowest route, so the partner atoms can differ, as well as what the series changes. A route has a start and an end. Each is this route's own local minimum, with the reactants or the products side by side, and their lowest form can lie well under it. A site alone was relaxed once from the clean stack's structure, with no search for lower forms. Against 10 measured activation energies of H₂'s reaction with dangling bonds and of the H's loss, with zero-point terms, HSE06 was 0.35 eV off on average (16% of their size). That missed our marks, but beat predicting no change between like cases. The others' mean misses were: HISS 0.36 eV (17%), r²SCAN 0.39 eV (18%). At the Si and Ge of a channel, its barriers counted from H₂ in the gas were on average 0.33 eV too low (21%), and its energies to free an H atom 0.48 eV too high (18%). Some of the measured barriers count from H₂ dissolved in the oxide, which could move that first error by 0.1 eV (6%) either way. Those are all in Si, SiGe, SiC or SiO₂, and no other material's, passivant's or step's energy was checked."}], "members": [{"member": "H that leaves", "note": "The step is H in the O vacancy → the vacancy + H on a nearby anion, in a cell of charge +1. In HSE06 and r²SCAN the program warned that an end may lie above its minimum, which would make the barrier from it too low. In HSE06 the path passes a well of at least 0.34 eV, so it is more than one step, and only one of its tops was climbed. In r²SCAN an atom over 5 Å away moves by over 0.4 Å between the ends, so the energies may include a change in the stack itself. In r²SCAN the path passes a well of at least 0.36 eV, so it is more than one step, and only one of its tops was climbed. In r²SCAN the path dips at least 0.06 eV under its end on that side of the top, so the barrier from that dip is higher. In r²SCAN another route's end, with the products placed otherwise, lies 0.35 eV under this one's, so the barrier from there is that much higher. The two paths differ in whether Al170–O222 changes, so some of the functionals' spread may come from that.", "HSE06": 1.34, "HISS": 1.49, "r²SCAN": 1.13}, {"member": "H₂", "note": "The step is the O vacancy + H₂ → 2 H on its cations. In r²SCAN another route's start, with the reactants placed otherwise, lies 0.25 eV under this one's, so the barrier from there is that much higher. The two paths differ in whether In10–O132, In6–O132, In10–H271 and In3–H271 change, so some of the functionals' spread may come from that.", "HSE06": 0.99, "HISS": 1.18, "r²SCAN": 0.91, "r²SCAN+rVV10": 0.89, "RPBE": 0.7}], "agreement": {"margin": 0.05, "all methods": {"on_each_member's_sign": {"agree": 2, "disagree": 0}, "on_each_pair's_order": {"agree": 1, "disagree": 0}}, "HISS against HSE06": {"on_each_member's_sign": {"agree": 2, "disagree": 0}, "on_each_pair's_order": {"agree": 1, "disagree": 0}, "mean_difference": 0.17, "mean_absolute_difference_as_percent_of_the_mean_size": 14.6, "mean_absolute_difference_in_changes_between_members_as_percent_of_their_mean_size": 11.4}, "r²SCAN against HSE06": {"on_each_member's_sign": {"agree": 2, "disagree": 0}, "on_each_pair's_order": {"agree": 1, "disagree": 0}, "mean_difference": -0.145, "mean_absolute_difference_as_percent_of_the_mean_size": 12.4, "mean_absolute_difference_in_changes_between_members_as_percent_of_their_mean_size": 37.1}}}, {"quantity": "the reaction energy, in eV", "methods_and_checks": [{"for": ["H that leaves"], "about": "Plane-wave PAW DFT, with waves that fade out about a cutoff of 510 eV and end at 561, the one k-point (¼, ¼, ¼) and 0.01 eV of Gaussian smearing. A learned potential proposed each route, and r²SCAN and HSE06 each relaxed its ends and its elastic band, unless a member's note says otherwise. The other hybrids are single points on HSE06's path, and the other functionals on r²SCAN's. Each member has its own lowest route, so the partner atoms can differ, as well as what the series changes. A route has a start and an end. Each is this route's own local minimum, with the reactants or the products side by side, and their lowest form can lie well under it. Against 10 measured activation energies of H₂'s reaction with dangling bonds and of the H's loss, with zero-point terms, HSE06 was 0.35 eV off on average (16% of their size). That missed our marks, but beat predicting no change between like cases. The others' mean misses were: HISS 0.36 eV (17%), r²SCAN 0.39 eV (18%). At the Si and Ge of a channel, its barriers counted from H₂ in the gas were on average 0.33 eV too low (21%), and its energies to free an H atom 0.48 eV too high (18%). Some of the measured barriers count from H₂ dissolved in the oxide, which could move that first error by 0.1 eV (6%) either way. Those are all in Si, SiGe, SiC or SiO₂, and no other material's, passivant's or step's energy was checked."}, {"for": ["H₂"], "about": "Plane-wave PAW DFT, with waves that fade out about a cutoff of 510 eV and end at 561, the one k-point (¼, ¼, ¼) and 0.01 eV of Gaussian smearing. A learned potential proposed each route, and r²SCAN and HSE06 each relaxed its ends and its elastic band, unless a member's note says otherwise. The other hybrids are single points on HSE06's path, and the other functionals on r²SCAN's. Each member has its own lowest route, so the partner atoms can differ, as well as what the series changes. A route has a start and an end. Each is this route's own local minimum, with the reactants or the products side by side, and their lowest form can lie well under it. A site alone was relaxed once from the clean stack's structure, with no search for lower forms. Against 10 measured activation energies of H₂'s reaction with dangling bonds and of the H's loss, with zero-point terms, HSE06 was 0.35 eV off on average (16% of their size). That missed our marks, but beat predicting no change between like cases. The others' mean misses were: HISS 0.36 eV (17%), r²SCAN 0.39 eV (18%). At the Si and Ge of a channel, its barriers counted from H₂ in the gas were on average 0.33 eV too low (21%), and its energies to free an H atom 0.48 eV too high (18%). Some of the measured barriers count from H₂ dissolved in the oxide, which could move that first error by 0.1 eV (6%) either way. Those are all in Si, SiGe, SiC or SiO₂, and no other material's, passivant's or step's energy was checked."}], "members": [{"member": "H that leaves", "note": "The step is H in the O vacancy → the vacancy + H on a nearby anion, in a cell of charge +1. In HSE06 and r²SCAN the program warned that an end may lie above its minimum, which would make the barrier from it too low. In HSE06 the path passes a well of at least 0.34 eV, so it is more than one step, and only one of its tops was climbed. In r²SCAN an atom over 5 Å away moves by over 0.4 Å between the ends, so the energies may include a change in the stack itself. In r²SCAN the path passes a well of at least 0.36 eV, so it is more than one step, and only one of its tops was climbed. In r²SCAN the path dips at least 0.06 eV under its end on that side of the top, so the barrier from that dip is higher. In r²SCAN another route's end, with the products placed otherwise, lies 0.35 eV under this one's, so the barrier from there is that much higher. The two paths differ in whether Al170–O222 changes, so some of the functionals' spread may come from that.", "HSE06": 0.03, "HISS": 0.1, "r²SCAN": 0.15}, {"member": "H₂", "note": "The step is the O vacancy + H₂ → 2 H on its cations. In r²SCAN another route's start, with the reactants placed otherwise, lies 0.25 eV under this one's, so the barrier from there is that much higher. The two paths differ in whether In10–O132, In6–O132, In10–H271 and In3–H271 change, so some of the functionals' spread may come from that.", "HSE06": -0.83, "HISS": -0.99, "r²SCAN": -0.76, "r²SCAN+rVV10": -0.74, "RPBE": -0.48}], "agreement": {"margin": 0.05, "all methods": {"on_each_member's_sign": {"agree": 1, "disagree": 0, "too_close_to_tell": 1}, "on_each_pair's_order": {"agree": 1, "disagree": 0}}, "HISS against HSE06": {"on_each_member's_sign": {"agree": 1, "disagree": 0, "too_close_to_tell": 1}, "on_each_pair's_order": {"agree": 1, "disagree": 0}, "mean_difference": -0.045, "mean_absolute_difference_as_percent_of_the_mean_size": 26.7, "mean_absolute_difference_in_changes_between_members_as_percent_of_their_mean_size": 26.7}, "r²SCAN against HSE06": {"on_each_member's_sign": {"agree": 1, "disagree": 0, "too_close_to_tell": 1}, "on_each_pair's_order": {"agree": 1, "disagree": 0}, "mean_difference": 0.095, "mean_absolute_difference_as_percent_of_the_mean_size": 22.1, "mean_absolute_difference_in_changes_between_members_as_percent_of_their_mean_size": 5.8}}}]}